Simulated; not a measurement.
{"formula": "SrScSi4N7", "space_group": "P6_3mc", "property": "shifts of the vibrations at Γ with pressure", "method": {"name": "harmonic modes at Γ, from force constants by perturbation theory in r²SCAN, in cells with 2% less and more volume, with the shape and atoms relaxed", "program": "The DFT code, with our own scripts for the modes and their slopes", "known_error": "In our tests on 14 insulators without moments, half of 62 measured slopes, all under 10 cm⁻¹ per GPa, were met within 0.4, and nine in ten within 1.1."}, "notes": ["A Grüneisen parameter is −d ln ν/d ln V, and a slope is that times the frequency over the bulk modulus, both at zero pressure and 0 K.", "In our tests, two codes' Grüneisen parameters differed by up to 0.15 for lines above 170 cm⁻¹, and mostly by up to 0.4 for those from 90 to 150, and none under 90 was compared. For a line near 90 cm⁻¹ that pressure softens fast, they were −5.9 and −4.4.", "Polar modes are taken at their transverse frequencies.", "The remaining notes are on the crystal's structure and ground state.", "The gap in r²SCAN is typically 20 to 30% too narrow, by our tests."], "values": {"highest_mode_slope_cm-1_per_GPa": 4.4, "highest_mode_gruneisen_parameter": 0.82, "least_gruneisen_parameter_of_modes_from_50_cm-1": -4.7, "modes": [{"frequency_cm-1": 98, "symmetry": "B2", "allowed_in": "neither Raman nor infrared", "gruneisen_parameter": -4.7, "slope_cm-1_per_GPa": -2.3, "kinetic_energy_and_motion": "N 81%, Si 19%"}, {"frequency_cm-1": 106, "symmetry": "E2", "allowed_in": "Raman", "gruneisen_parameter": 2.5, "slope_cm-1_per_GPa": 1.3, "kinetic_energy_and_motion": "Sr 96%"}, {"frequency_cm-1": 126, "symmetry": "B1", "allowed_in": "neither Raman nor infrared", "gruneisen_parameter": 2.1, "slope_cm-1_per_GPa": 1.3, "kinetic_energy_and_motion": "Sr 97%"}, {"frequency_cm-1": 127, "symmetry": "E1", "allowed_in": "Raman and infrared", "gruneisen_parameter": 2.7, "slope_cm-1_per_GPa": 1.7, "kinetic_energy_and_motion": "Sr 73%"}, {"frequency_cm-1": 133, "symmetry": "A1", "allowed_in": "Raman and infrared", "gruneisen_parameter": 2.4, "slope_cm-1_per_GPa": 1.6, "kinetic_energy_and_motion": "Sr 74%"}, {"frequency_cm-1": 155, "symmetry": "E2", "allowed_in": "Raman", "gruneisen_parameter": 0.1, "slope_cm-1_per_GPa": 0.0, "kinetic_energy_and_motion": "N 48%, Si 36%, Sc 15%"}, {"frequency_cm-1": 156, "symmetry": "A2", "allowed_in": "neither Raman nor infrared", "gruneisen_parameter": -1.1, "slope_cm-1_per_GPa": -0.9, "kinetic_energy_and_motion": "N 81%, Si 19%"}, {"frequency_cm-1": 210, "symmetry": "E2", "allowed_in": "Raman", "gruneisen_parameter": 1.09, "slope_cm-1_per_GPa": 1.2, "kinetic_energy_and_motion": "Sc 34%, N 34%, Si 30%"}, {"frequency_cm-1": 221, "symmetry": "E1", "allowed_in": "Raman and infrared", "gruneisen_parameter": -0.3, "slope_cm-1_per_GPa": -0.3, "kinetic_energy_and_motion": "N 83%"}, {"frequency_cm-1": 271, "symmetry": "E1", "allowed_in": "Raman and infrared", "gruneisen_parameter": 1.42, "slope_cm-1_per_GPa": 2.0, "kinetic_energy_and_motion": "Sc 71%"}, {"frequency_cm-1": 279, "symmetry": "E2", "allowed_in": "Raman", "gruneisen_parameter": 0.25, "slope_cm-1_per_GPa": 0.3, "kinetic_energy_and_motion": "N 49%, Si 48%"}, {"frequency_cm-1": 283, "symmetry": "B1", "allowed_in": "neither Raman nor infrared", "gruneisen_parameter": 1.12, "slope_cm-1_per_GPa": 1.6, "kinetic_energy_and_motion": "Sc 71%"}, {"frequency_cm-1": 301, "symmetry": "A1", "allowed_in": "Raman and infrared", "gruneisen_parameter": 1.62, "slope_cm-1_per_GPa": 2.5, "kinetic_energy_and_motion": "Sc 80%"}, {"frequency_cm-1": 306, "symmetry": "E2", "allowed_in": "Raman", "gruneisen_parameter": 0.59, "slope_cm-1_per_GPa": 0.9, "kinetic_energy_and_motion": "N 38%, Sc 33%, Si 28%"}, {"frequency_cm-1": 316, "symmetry": "B1", "allowed_in": "neither Raman nor infrared", "gruneisen_parameter": 1.24, "slope_cm-1_per_GPa": 2.0, "kinetic_energy_and_motion": "Si 47%, N 41%"}, {"frequency_cm-1": 343, "symmetry": "A2", "allowed_in": "neither Raman nor infrared", "gruneisen_parameter": -0.29, "slope_cm-1_per_GPa": -0.5, "kinetic_energy_and_motion": "Si 54%, N 46%"}, {"frequency_cm-1": 348, "symmetry": "B2", "allowed_in": "neither Raman nor infrared", "gruneisen_parameter": -0.25, "slope_cm-1_per_GPa": -0.5, "kinetic_energy_and_motion": "Si 53%, N 47%"}, {"frequency_cm-1": 355, "symmetry": "E1", "allowed_in": "Raman and infrared", "gruneisen_parameter": 0.71, "slope_cm-1_per_GPa": 1.3, "kinetic_energy_and_motion": "Si 75%, N 25%"}, {"frequency_cm-1": 400, "symmetry": "E2", "allowed_in": "Raman", "gruneisen_parameter": 0.35, "slope_cm-1_per_GPa": 0.7, "kinetic_energy_and_motion": "N 60%, Si 40%"}, {"frequency_cm-1": 410, "symmetry": "E1", "allowed_in": "Raman and infrared", "gruneisen_parameter": 0.56, "slope_cm-1_per_GPa": 1.2, "kinetic_energy_and_motion": "N 63%, Si 32%"}, {"frequency_cm-1": 436, "symmetry": "B1", "allowed_in": "neither Raman nor infrared", "gruneisen_parameter": 0.63, "slope_cm-1_per_GPa": 1.4, "kinetic_energy_and_motion": "Si 71%, N 22%"}, {"frequency_cm-1": 444, "symmetry": "E1", "allowed_in": "Raman and infrared", "gruneisen_parameter": 0.67, "slope_cm-1_per_GPa": 1.5, "kinetic_energy_and_motion": "N 51%, Si 47%"}, {"frequency_cm-1": 451, "symmetry": "A1", "allowed_in": "Raman and infrared", "gruneisen_parameter": 0.37, "slope_cm-1_per_GPa": 0.8, "kinetic_energy_and_motion": "N 69%, Si 30%"}, {"frequency_cm-1": 482, "symmetry": "E2", "allowed_in": "Raman", "gruneisen_parameter": 1.33, "slope_cm-1_per_GPa": 3.3, "kinetic_energy_and_motion": "N 47%, Si 42%"}, {"frequency_cm-1": 532, "symmetry": "E2", "allowed_in": "Raman", "gruneisen_parameter": 0.64, "slope_cm-1_per_GPa": 1.7, "kinetic_energy_and_motion": "N 65%, Si 34%"}, {"frequency_cm-1": 532, "symmetry": "E1", "allowed_in": "Raman and infrared", "gruneisen_parameter": 0.98, "slope_cm-1_per_GPa": 2.7, "kinetic_energy_and_motion": "N 59%, Si 38%"}, {"frequency_cm-1": 539, "symmetry": "B1", "allowed_in": "neither Raman nor infrared", "gruneisen_parameter": 0.69, "slope_cm-1_per_GPa": 1.9, "kinetic_energy_and_motion": "N 79%, Si 17%"}, {"frequency_cm-1": 593, "symmetry": "A1", "allowed_in": "Raman and infrared", "gruneisen_parameter": 1.01, "slope_cm-1_per_GPa": 3.0, "kinetic_energy_and_motion": "Si 71%, N 26%"}, {"frequency_cm-1": 601, "symmetry": "E2", "allowed_in": "Raman", "gruneisen_parameter": 1.92, "slope_cm-1_per_GPa": 5.9, "kinetic_energy_and_motion": "N 89%; stretches Si–N"}, {"frequency_cm-1": 627, "symmetry": "E1", "allowed_in": "Raman and infrared", "gruneisen_parameter": 1.58, "slope_cm-1_per_GPa": 5.0, "kinetic_energy_and_motion": "N 86%; stretches Si–N"}, {"frequency_cm-1": 631, "symmetry": "A1", "allowed_in": "Raman and infrared", "gruneisen_parameter": 0.81, "slope_cm-1_per_GPa": 2.6, "kinetic_energy_and_motion": "Si 79%, N 20%"}, {"frequency_cm-1": 677, "symmetry": "B1", "allowed_in": "neither Raman nor infrared", "gruneisen_parameter": 0.96, "slope_cm-1_per_GPa": 3.3, "kinetic_energy_and_motion": "Si 83%, N 16%"}, {"frequency_cm-1": 713, "symmetry": "A1", "allowed_in": "Raman and infrared", "gruneisen_parameter": 1.33, "slope_cm-1_per_GPa": 4.8, "kinetic_energy_and_motion": "N 81%, Si 19%; stretches Si–N"}, {"frequency_cm-1": 724, "symmetry": "B1", "allowed_in": "neither Raman nor infrared", "gruneisen_parameter": 1.38, "slope_cm-1_per_GPa": 5.1, "kinetic_energy_and_motion": "N 89%; stretches Si–N"}, {"frequency_cm-1": 746, "symmetry": "E1", "allowed_in": "Raman and infrared", "gruneisen_parameter": 1.21, "slope_cm-1_per_GPa": 4.6, "kinetic_energy_and_motion": "N 72%, Si 28%; stretches Si–N"}, {"frequency_cm-1": 770, "symmetry": "E2", "allowed_in": "Raman", "gruneisen_parameter": 1.06, "slope_cm-1_per_GPa": 4.2, "kinetic_energy_and_motion": "N 62%, Si 38%; stretches Si–N"}, {"frequency_cm-1": 802, "symmetry": "A1", "allowed_in": "Raman and infrared", "gruneisen_parameter": 1.19, "slope_cm-1_per_GPa": 4.8, "kinetic_energy_and_motion": "N 74%, Si 26%; stretches Si–N"}, {"frequency_cm-1": 812, "symmetry": "E1", "allowed_in": "Raman and infrared", "gruneisen_parameter": 1.11, "slope_cm-1_per_GPa": 4.6, "kinetic_energy_and_motion": "Si 50%, N 50%; stretches Si–N"}, {"frequency_cm-1": 814, "symmetry": "E2", "allowed_in": "Raman", "gruneisen_parameter": 1.14, "slope_cm-1_per_GPa": 4.7, "kinetic_energy_and_motion": "Si 51%, N 49%; stretches Si–N"}, {"frequency_cm-1": 826, "symmetry": "A1", "allowed_in": "Raman and infrared", "gruneisen_parameter": 1.22, "slope_cm-1_per_GPa": 5.1, "kinetic_energy_and_motion": "N 94%; stretches Si–N"}, {"frequency_cm-1": 830, "symmetry": "B1", "allowed_in": "neither Raman nor infrared", "gruneisen_parameter": 1.09, "slope_cm-1_per_GPa": 4.6, "kinetic_energy_and_motion": "N 89%; stretches Si–N"}, {"frequency_cm-1": 871, "symmetry": "B2", "allowed_in": "neither Raman nor infrared", "gruneisen_parameter": 1.18, "slope_cm-1_per_GPa": 5.2, "kinetic_energy_and_motion": "N 72%, Si 28%; stretches Si–N"}, {"frequency_cm-1": 872, "symmetry": "A2", "allowed_in": "neither Raman nor infrared", "gruneisen_parameter": 1.18, "slope_cm-1_per_GPa": 5.2, "kinetic_energy_and_motion": "N 73%, Si 27%; stretches Si–N"}, {"frequency_cm-1": 902, "symmetry": "E2", "allowed_in": "Raman", "gruneisen_parameter": 1.07, "slope_cm-1_per_GPa": 4.9, "kinetic_energy_and_motion": "N 78%, Si 22%; stretches Si–N"}, {"frequency_cm-1": 904, "symmetry": "B1", "allowed_in": "neither Raman nor infrared", "gruneisen_parameter": 1.09, "slope_cm-1_per_GPa": 5.0, "kinetic_energy_and_motion": "N 79%, Si 20%; stretches Si–N"}, {"frequency_cm-1": 919, "symmetry": "E1", "allowed_in": "Raman and infrared", "gruneisen_parameter": 1.05, "slope_cm-1_per_GPa": 4.9, "kinetic_energy_and_motion": "N 80%, Si 20%; stretches Si–N"}, {"frequency_cm-1": 949, "symmetry": "E2", "allowed_in": "Raman", "gruneisen_parameter": 0.96, "slope_cm-1_per_GPa": 4.6, "kinetic_energy_and_motion": "N 80%, Si 20%; stretches Si–N"}, {"frequency_cm-1": 949, "symmetry": "E1", "allowed_in": "Raman and infrared", "gruneisen_parameter": 0.96, "slope_cm-1_per_GPa": 4.7, "kinetic_energy_and_motion": "N 76%, Si 24%; stretches Si–N"}, {"frequency_cm-1": 983, "symmetry": "A1", "allowed_in": "Raman and infrared", "gruneisen_parameter": 0.85, "slope_cm-1_per_GPa": 4.2, "kinetic_energy_and_motion": "N 86%; stretches Si–N"}, {"frequency_cm-1": 1053, "symmetry": "B1", "allowed_in": "neither Raman nor infrared", "gruneisen_parameter": 0.82, "slope_cm-1_per_GPa": 4.4, "kinetic_energy_and_motion": "N 74%, Si 26%; stretches Si–N"}], "bulk_modulus_GPa": 197, "percent_change_of_axes_for_1_percent_of_volume": {"a": 0.34, "c": 0.32}}, "structure": {"cell": {"a": 5.898, "c": 9.603}, "sites": [["Sr", "2b", "1/3", "2/3", 0], ["Sc", "2b", "1/3", "2/3", 0.3727], ["Si", "2a", 0, 0, 0.4463], ["Si", "6c", 0.1737, 0.8263, 0.6826], ["N", "2a", 0, 0, 0.2546], ["N", "6c", 0.1572, 0.8428, 0.5051], ["N", "6c", 0.4921, 0.5079, 0.7393]], "relaxed_in": "r²SCAN", "starting_structure": "a calculated one from the Materials Cloud three-dimensional crystals database, as copied in the data set Massive Atomic Diversity"}, "ground_state": {"method": "r²SCAN", "program": "dft", "energy_above_hull_meV_per_atom": 0, "magnetic_order": "none"}, "notes_on_the_results": {"notes": ["A separate calculation of its harmonic spectrum, by frozen waves, found no imaginary mode at its own wavevectors."]}, "run_times": {"this_property": ["r²SCAN relaxation in a fixed cell, 5 runs (26 atoms, 196 k-points): from 13 s (1 step) to 24 s (5 steps) on 16 vCPUs (AMD EPYC), summing to 91 s.", "r²SCAN DFPT Γ-point phonons with their ground state, 3 runs (26 atoms, 48 k-points): 33 to 41 s each on 16 vCPUs (AMD EPYC), summing to 1.9 min.", "Together these used 54 vCPU-minutes."]}}